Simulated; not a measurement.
{"material": "amorphous Nb₀.₉Y₀.₁O₂.₄ on InAs", "family": "amorphous insulators on silicon, germanium and other cubic channels", "design": {"channel": "InAs", "host": "Nb", "guest": "Y", "share": 0.1, "nitrogen": 0}, "what": "one periodic stack of amorphous Nb₀.₉Y₀.₁O₂.₄ and InAs(001), with two interfaces", "formula": "In48Nb38Y4As40O113", "method": "A stack is periodic, with two abrupt interfaces on InAs(001), and has no native oxide, interlayer, hydrogen or fixed charge. Both of the channel's faces end in In. The insulator has just enough extra anions to take the electrons of the faces' cut bonds. The insulator was melted and quenched between the faces by the learned potential PET-MAD, with every mass set to 25 u, under restraints that keep the channel whole, its back bonds free of anions, the anions apart and the film unpolarised. Then r²SCAN relaxed it for up to about eight steps at one k-point, with the channel's inner planes held, and lined up the two sides by the potentials at their atoms. The insulator's edges are medians over 6 cells of the glass alone, which PET-MAD quenched and r²SCAN relaxed. They are from PBE0 with 1/ε∞ of exact exchange, in one snapshot of PET-MAD's zero-point and 300 K vibrations. The channel's edges are HSE06's at r²SCAN's lattice, with the valence edge raised as spin–orbit coupling raises r²SCAN's. The code is our DFT code, but for the channel's lattice and spin–orbit shift and the glass's ε∞, which are VASP's.", "check_against_measurements": {"summary": "This method failed its check, against internal photoemission from one group on 12 channels and photoemission from seven groups on silicon. Between channels, a change in the insulator's conduction edge over the channel's valence edge was 0.68 eV off (root mean square), where 0.5 was allowed and predicting no change gives 0.70. A change of insulator was 0.69 eV off for electrons, against 0.64, and 0.87 for holes, against 0.92. Without silica, both were about twice as far off as predicting no change. Against internal photoemission, the conduction edges of insulators other than silica lay 0.5 eV too low on silicon, on average, and 0.5 eV too high on germanium. Barriers for holes were 0.7 eV too high on average, and Al₂O₃'s and HfO₂'s on silicon 0.9 to 2.3 eV too high. Nine of the alloy channels weren't compared, SiGe among them. The channel's gap, which the barrier for electrons subtracts, is unchecked, as are the density, the permittivity and the bonds.", "properties": {}}, "caveats": ["The potential feels no long-range field, and it sets where the ions near the interface end up, and so the interface's dipole. Melting eight pairs again in r²SCAN moved their mean barriers by up to 0.7 eV, and the standard errors leave that out.", "A stack has a gap if r²SCAN gives it over 0.3 eV at its one k-point. The others are averaged in, and the mean is unsound if they are the majority.", "By our own rule, a cell is partly crystallised if its cations' strongest Bragg peak is over half a perfect crystal's. Glassy ones have 0.15 to 0.4 of it, and some lie between.", "The hybrid's gaps of these glasses can miss those of real films by about 2 eV either way. Silica's is 9.9 eV against a measured 8.9 (Afanas'ev and Stesmans, 2000)."], "this_stack": {"electron_barrier_ev": 1.986, "hole_barrier_ev": 3.289, "r2scan_gap_at_one_k_point_ev": 1.353}, "mean_of_all_stacks": {"electron_barrier_ev": 2.143, "hole_barrier_ev": 3.132, "percent_with_a_gap": 100.0}, "partly_crystallised": false, "strongest_bragg_peak_of_the_cations": 0.188, "mean_atom_of_the_channel_faces": {"bonds_to_insulator_anions": 2.688, "bonds_to_insulator_cations": 0.062, "bonds_along_the_face": 0.0, "share_with_under_four_bonds": 0.0}, "largest_force_left_ev_angstrom": 0.145, "quench_ps": 14.7, "structure_from_learned_potential": {"lattice_angstrom": [[12.219, 0.0, 0.0], [0.0, 12.219, 0.0], [0.0, 0.0, 37.684]], "sites_fractional": [["In", 0.9848, 0.9793, 0.407], ["In", 0.2657, 0.2729, 0.4045], ["In", 0.9914, 0.5258, 0.4097], ["In", 0.2732, 0.7682, 0.4145], ["In", 0.4842, 0.9975, 0.4023], ["In", 0.7207, 0.2194, 0.4066], ["In", 0.4828, 0.4896, 0.4021], ["In", 0.7466, 0.7693, 0.3961], ["As", 0.1169, 0.3879, 0.3701], ["As", 0.3731, 0.1368, 0.3622], ["As", 0.1212, 0.8608, 0.3673], ["As", 0.3674, 0.6317, 0.365], ["As", 0.6225, 0.3692, 0.3667], ["As", 0.879, 0.1286, 0.3677], ["As", 0.6086, 0.8822, 0.3585], ["As", 0.8736, 0.6309, 0.3627], ["In", 0.0023, 0.254, 0.3259], ["In", 0.2436, 0.9957, 0.3269], ["In", 0.0023, 0.7516, 0.3229], ["In", 0.2473, 0.5015, 0.3254], ["In", 0.5011, 0.2512, 0.3224], ["In", 0.7533, 0.0059, 0.3247], ["In", 0.4936, 0.743, 0.3223], ["In", 0.7483, 0.4984, 0.325], ["As", 0.125, 0.125, 0.2837], ["As", 0.375, 0.375, 0.2837], ["As", 0.125, 0.625, 0.2837], ["As", 0.375, 0.875, 0.2837], ["As", 0.625, 0.125, 0.2837], ["As", 0.875, 0.375, 0.2837], ["As", 0.625, 0.625, 0.2837], ["As", 0.875, 0.875, 0.2837], ["In", 0.0, 0.0, 0.2432], ["In", 0.25, 0.25, 0.2432], ["In", 0.0, 0.5, 0.2432], ["In", 0.25, 0.75, 0.2432], ["In", 0.5, 0.0, 0.2432], ["In", 0.75, 0.25, 0.2432], ["In", 0.5, 0.5, 0.2432], ["In", 0.75, 0.75, 0.2432], ["As", 0.125, 0.375, 0.2027], ["As", 0.375, 0.125, 0.2027], ["As", 0.125, 0.875, 0.2027], ["As", 0.375, 0.625, 0.2027], ["As", 0.625, 0.375, 0.2027], ["As", 0.875, 0.125, 0.2027], ["As", 0.625, 0.875, 0.2027], ["As", 0.875, 0.625, 0.2027], ["In", 0.0, 0.25, 0.1621], ["In", 0.25, 0.0, 0.1621], ["In", 0.0, 0.75, 0.1621], ["In", 0.25, 0.5, 0.1621], ["In", 0.5, 0.25, 0.1621], ["In", 0.75, 0.0, 0.1621], ["In", 0.5, 0.75, 0.1621], ["In", 0.75, 0.5, 0.1621], ["As", 0.125, 0.125, 0.1216], ["As", 0.375, 0.375, 0.1216], ["As", 0.125, 0.625, 0.1216], ["As", 0.375, 0.875, 0.1216], ["As", 0.625, 0.125, 0.1216], ["As", 0.875, 0.375, 0.1216], ["As", 0.625, 0.625, 0.1216], ["As", 0.875, 0.875, 0.1216], ["In", 0.003, 0.997, 0.0804], ["In", 0.2498, 0.2487, 0.0828], ["In", 0.9902, 0.5099, 0.0828], ["In", 0.2415, 0.757, 0.0812], ["In", 0.4927, 0.0088, 0.0834], ["In", 0.7458, 0.251, 0.0802], ["In", 0.5074, 0.4964, 0.0798], ["In", 0.7465, 0.7518, 0.0812], ["As", 0.1183, 0.3793, 0.0464], ["As", 0.3769, 0.1341, 0.0416], ["As", 0.1282, 0.8809, 0.0355], ["As", 0.3767, 0.6345, 0.0441], ["As", 0.6258, 0.37, 0.0361], ["As", 0.8738, 0.1226, 0.0415], ["As", 0.6326, 0.8987, 0.0465], ["As", 0.8666, 0.6232, 0.0393], ["In", 0.0012, 0.2546, 0.0047], ["In", 0.2858, 0.9949, 0.9967], ["In", 0.9736, 0.7708, 0.0011], ["In", 0.2591, 0.4908, 0.0102], ["In", 0.4907, 0.2531, 0.9918], ["In", 0.7485, 0.0116, 0.9961], ["In", 0.4961, 0.7802, 0.011], ["In", 0.7728, 0.4749, 0.9952], ["O", 0.8576, 0.9483, 0.8419], ["O", 0.4407, 0.0272, 0.4533], ["O", 0.129, 0.0213, 0.5923], ["O", 0.2393, 0.2192, 0.5519], ["Nb", 0.7736, 0.8634, 0.7209], ["O", 0.9569, 0.2802, 0.9082], ["O", 0.7472, 0.5134, 0.5764], ["O", 0.6273, 0.0745, 0.4862], ["O", 0.0036, 0.0037, 0.8985], ["O", 0.8559, 0.1479, 0.6758], ["O", 0.6401, 0.7444, 0.9081], ["O", 0.4004, 0.1209, 0.961], ["Nb", 0.3635, 0.4404, 0.9373], ["O", 0.846, 0.7211, 0.6181], ["O", 0.6361, 0.1958, 0.8304], ["O", 0.2527, 0.1661, 0.4456], ["O", 0.3581, 0.625, 0.5904], ["O", 0.2975, 0.3582, 0.6645], ["Nb", 0.6934, 0.1276, 0.6776], ["O", 0.1279, 0.6498, 0.5204], ["O", 0.6129, 0.7382, 0.5757], ["Nb", 0.4242, 0.3691, 0.7538], ["O", 0.0243, 0.6498, 0.4457], ["O", 0.6457, 0.9252, 0.9561], ["Nb", 0.8477, 0.99, 0.894], ["O", 0.8812, 0.4408, 0.4415], ["Nb", 0.0953, 0.4783, 0.5328], ["O", 0.6343, 0.5168, 0.6517], ["O", 0.7788, 0.918, 0.5002], ["O", 0.6937, 0.0785, 0.6311], ["Nb", 0.5101, 0.0234, 0.9499], ["Nb", 0.7621, 0.1512, 0.5895], ["O", 0.2635, 0.3762, 0.9058], ["O", 0.0648, 0.4888, 0.9051], ["Nb", 0.4997, 0.2876, 0.8255], ["O", 0.7869, 0.8582, 0.7728], ["Nb", 0.5461, 0.6969, 0.4556], ["O", 0.7188, 0.5289, 0.5015], ["O", 0.1043, 0.1233, 0.6858], ["O", 0.7201, 0.1544, 0.5424], ["O", 0.9076, 0.1618, 0.594], ["O", 0.3573, 0.5973, 0.5114], ["O", 0.9485, 0.5175, 0.5118], ["O", 0.7449, 0.5201, 0.7113], ["Nb", 0.8978, 0.9203, 0.5318], ["O", 0.6303, 0.8497, 0.4483], ["Y", 0.1869, 0.6164, 0.6074], ["Nb", 0.6425, 0.4324, 0.6937], ["O", 0.4725, 0.5235, 0.9145], ["O", 0.8382, 0.3064, 0.5098], ["O", 0.4986, 0.3294, 0.9372], ["Nb", 0.1054, 0.0718, 0.9298], ["Nb", 0.7412, 0.1874, 0.4914], ["O", 0.6559, 0.0609, 0.4166], ["Nb", 0.1722, 0.2381, 0.6595], ["O", 0.7067, 0.2843, 0.6026], ["O", 0.7364, 0.7386, 0.8388], ["O", 0.8364, 0.9001, 0.4244], ["O", 0.1088, 0.2527, 0.6184], ["O", 0.6242, 0.704, 0.9833], ["Nb", 0.9628, 0.5898, 0.9278], ["O", 0.197, 0.8212, 0.4633], ["O", 0.3914, 0.2541, 0.7229], ["O", 0.9829, 0.8306, 0.4997], ["Nb", 0.7313, 0.8138, 0.5955], ["Nb", 0.7106, 0.7803, 0.9528], ["O", 0.4306, 0.773, 0.4384], ["O", 0.6687, 0.4761, 0.9515], ["O", 0.7108, 0.2992, 0.9092], ["O", 0.9273, 0.9795, 0.7232], ["O", 0.4443, 0.152, 0.8438], ["O", 0.8691, 0.5296, 0.6386], ["Nb", 0.9665, 0.0489, 0.6842], ["O", 0.4252, 0.3744, 0.5806], ["O", 0.6875, 0.2795, 0.6939], ["O", 0.3675, 0.3492, 0.8002], ["O", 0.4678, 0.1638, 0.534], ["O", 0.3669, 0.3762, 0.986], ["O", 0.719, 0.0676, 0.8792], ["Nb", 0.3842, 0.5297, 0.5546], ["O", 0.5317, 0.3767, 0.8616], ["O", 0.3102, 0.1604, 0.6508], ["Nb", 0.83, 0.2446, 0.9324], ["O", 0.8303, 0.0888, 0.9372], ["O", 0.9752, 0.9441, 0.6478], ["Y", 0.7582, 0.6627, 0.6701], ["Nb", 0.3129, 0.5031, 0.4698], ["O", 0.5144, 0.3321, 0.6512], ["Nb", 0.2212, 0.4562, 0.693], ["Nb", 0.3716, 0.2768, 0.5448], ["Nb", 0.7509, 0.6598, 0.8844], ["O", 0.1588, 0.7866, 0.618], ["O", 0.5951, 0.705, 0.5039], ["O", 0.8067, 0.661, 0.9366], ["O", 0.5456, 0.5342, 0.5569], ["Nb", 0.5995, 0.4251, 0.9126], ["O", 0.6882, 0.5272, 0.8796], ["O", 0.5546, 0.3231, 0.7774], ["O", 0.3497, 0.4015, 0.4307], ["O", 0.8292, 0.1041, 0.4635], ["O", 0.2981, 0.946, 0.4123], ["O", 0.1954, 0.5729, 0.6645], ["O", 0.375, 0.3868, 0.5111], ["Nb", 0.5817, 0.0746, 0.8544], ["O", 0.2114, 0.9812, 0.9469], ["O", 0.1076, 0.3539, 0.6915], ["O", 0.4754, 0.5535, 0.4547], ["O", 0.831, 0.8508, 0.9824], ["O", 0.8159, 0.8573, 0.9081], ["O", 0.9073, 0.4899, 0.9588], ["O", 0.5306, 0.1209, 0.6801], ["O", 0.2497, 0.6103, 0.4445], ["Nb", 0.0645, 0.8986, 0.6079], ["Nb", 0.8385, 0.4439, 0.4886], ["O", 0.0298, 0.696, 0.9543], ["Nb", 0.6685, 0.6313, 0.5405], ["O", 0.2752, 0.5449, 0.9578], ["O", 0.1586, 0.1909, 0.9051], ["O", 0.8425, 0.2964, 0.9784], ["Nb", 0.7202, 0.9669, 0.4547], ["O", 0.9042, 0.6307, 0.881], ["O", 0.0909, 0.0136, 0.4479], ["O", 0.609, 0.1196, 0.9761], ["Y", 0.0652, 0.1728, 0.5641], ["O", 0.4307, 0.9078, 0.9771], ["O", 0.5015, 0.9121, 0.5233], ["O", 0.7838, 0.9466, 0.5743], ["O", 0.176, 0.45, 0.4902], ["O", 0.7099, 0.0071, 0.7068], ["O", 0.8688, 0.7815, 0.696], ["O", 0.2251, 0.4847, 0.5637], ["O", 0.9622, 0.0512, 0.5307], ["O", 0.0425, 0.1244, 0.9701], ["O", 0.0471, 0.3446, 0.5445], ["Y", 0.5994, 0.4221, 0.6028], ["Nb", 0.0874, 0.7314, 0.4819], ["O", 0.298, 0.468, 0.736], ["O", 0.6901, 0.2883, 0.4578], ["O", 0.8036, 0.7028, 0.5529], ["Nb", 0.2427, 0.0175, 0.4542], ["Nb", 0.4301, 0.2306, 0.6731], ["O", 0.6119, 0.9517, 0.8241], ["Nb", 0.7474, 0.8753, 0.819], ["O", 0.2974, 0.0163, 0.502], ["Nb", 0.111, 0.3448, 0.917], ["O", 0.9803, 0.8467, 0.5711], ["O", 0.0253, 0.5613, 0.5807], ["O", 0.6432, 0.6509, 0.4205], ["O", 0.5153, 0.0293, 0.9], ["Nb", 0.8762, 0.5826, 0.5946], ["O", 0.666, 0.7687, 0.7133], ["O", 0.6839, 0.8223, 0.6402], ["Nb", 0.4601, 0.0306, 0.503], ["O", 0.518, 0.4565, 0.7227], ["O", 0.1066, 0.3425, 0.9638]]}, "structure_after_r2scan": {"lattice_angstrom": [[12.219, 0.0, 0.0], [0.0, 12.219, 0.0], [0.0, 0.0, 37.684]], "sites_fractional": [["In", 0.9942, 0.971, 0.4058], ["In", 0.2793, 0.2711, 0.4038], ["In", 0.0018, 0.5175, 0.4074], ["In", 0.2875, 0.7586, 0.4156], ["In", 0.489, 0.9964, 0.3994], ["In", 0.7321, 0.2129, 0.4057], ["In", 0.5098, 0.5012, 0.4018], ["In", 0.7441, 0.7562, 0.3953], ["As", 0.1257, 0.3818, 0.3694], ["As", 0.3763, 0.1343, 0.3603], ["As", 0.1308, 0.8536, 0.3671], ["As", 0.3741, 0.6263, 0.3657], ["As", 0.6306, 0.364, 0.3667], ["As", 0.8877, 0.1232, 0.3671], ["As", 0.6134, 0.8771, 0.3579], ["As", 0.8775, 0.6249, 0.3629], ["In", 0.0038, 0.254, 0.3256], ["In", 0.2428, 0.9938, 0.3263], ["In", 0.0027, 0.752, 0.3234], ["In", 0.2488, 0.5013, 0.3253], ["In", 0.5038, 0.2539, 0.3222], ["In", 0.7551, 0.0055, 0.3248], ["In", 0.4928, 0.7428, 0.3221], ["In", 0.7494, 0.497, 0.3247], ["As", 0.125, 0.125, 0.2837], ["As", 0.375, 0.375, 0.2837], ["As", 0.125, 0.625, 0.2837], ["As", 0.375, 0.875, 0.2837], ["As", 0.625, 0.125, 0.2837], ["As", 0.875, 0.375, 0.2837], ["As", 0.625, 0.625, 0.2837], ["As", 0.875, 0.875, 0.2837], ["In", 0.0, 0.0, 0.2432], ["In", 0.25, 0.25, 0.2432], ["In", 0.0, 0.5, 0.2432], ["In", 0.25, 0.75, 0.2432], ["In", 0.5, 0.0, 0.2432], ["In", 0.75, 0.25, 0.2432], ["In", 0.5, 0.5, 0.2432], ["In", 0.75, 0.75, 0.2432], ["As", 0.125, 0.375, 0.2027], ["As", 0.375, 0.125, 0.2027], ["As", 0.125, 0.875, 0.2027], ["As", 0.375, 0.625, 0.2027], ["As", 0.625, 0.375, 0.2027], ["As", 0.875, 0.125, 0.2027], ["As", 0.625, 0.875, 0.2027], ["As", 0.875, 0.625, 0.2027], ["In", 0.0, 0.25, 0.1621], ["In", 0.25, 0.0, 0.1621], ["In", 0.0, 0.75, 0.1621], ["In", 0.25, 0.5, 0.1621], ["In", 0.5, 0.25, 0.1621], ["In", 0.75, 0.0, 0.1621], ["In", 0.5, 0.75, 0.1621], ["In", 0.75, 0.5, 0.1621], ["As", 0.125, 0.125, 0.1216], ["As", 0.375, 0.375, 0.1216], ["As", 0.125, 0.625, 0.1216], ["As", 0.375, 0.875, 0.1216], ["As", 0.625, 0.125, 0.1216], ["As", 0.875, 0.375, 0.1216], ["As", 0.625, 0.625, 0.1216], ["As", 0.875, 0.875, 0.1216], ["In", 0.0058, 0.995, 0.0799], ["In", 0.2461, 0.2518, 0.0816], ["In", 0.9957, 0.5031, 0.082], ["In", 0.2438, 0.7544, 0.0809], ["In", 0.4959, 0.007, 0.083], ["In", 0.7467, 0.2505, 0.0795], ["In", 0.5079, 0.4941, 0.0797], ["In", 0.7494, 0.7508, 0.082], ["As", 0.1113, 0.3707, 0.042], ["As", 0.3762, 0.1317, 0.0417], ["As", 0.133, 0.8789, 0.0346], ["As", 0.3769, 0.6301, 0.0428], ["As", 0.6271, 0.37, 0.0349], ["As", 0.8732, 0.1165, 0.041], ["As", 0.6391, 0.8971, 0.0466], ["As", 0.8704, 0.6236, 0.0411], ["In", 0.9942, 0.2376, 0.9992], ["In", 0.2967, 0.9873, 0.9968], ["In", 0.9824, 0.7598, 0.0012], ["In", 0.2556, 0.4874, 0.0092], ["In", 0.488, 0.2484, 0.9928], ["In", 0.7629, 0.9968, 0.9942], ["In", 0.5049, 0.7735, 0.0122], ["In", 0.76, 0.4992, 0.9954], ["O", 0.8781, 0.9145, 0.844], ["O", 0.458, 0.0425, 0.4506], ["O", 0.1521, 0.9862, 0.5882], ["O", 0.2663, 0.1962, 0.553], ["Nb", 0.8081, 0.8263, 0.7213], ["O", 0.9524, 0.2467, 0.9022], ["O", 0.7755, 0.4762, 0.574], ["O", 0.651, 0.0591, 0.4843], ["O", 0.0171, 0.9564, 0.9044], ["O", 0.8961, 0.1119, 0.6785], ["O", 0.6362, 0.7147, 0.9122], ["O", 0.4063, 0.1076, 0.9598], ["Nb", 0.3555, 0.4242, 0.9364], ["O", 0.89, 0.6775, 0.618], ["O", 0.6628, 0.202, 0.8339], ["O", 0.2576, 0.1599, 0.4438], ["O", 0.387, 0.5985, 0.5904], ["O", 0.3322, 0.3285, 0.6648], ["Nb", 0.7327, 0.0918, 0.6778], ["O", 0.1533, 0.6208, 0.5201], ["O", 0.6579, 0.7152, 0.5763], ["Nb", 0.4537, 0.3481, 0.7519], ["O", 0.037, 0.6343, 0.4455], ["O", 0.6455, 0.9013, 0.9575], ["Nb", 0.8655, 0.9588, 0.8969], ["O", 0.8991, 0.4207, 0.4381], ["Nb", 0.1218, 0.4489, 0.5313], ["O", 0.6697, 0.4835, 0.6492], ["O", 0.8048, 0.9038, 0.4967], ["O", 0.7354, 0.0397, 0.6327], ["Nb", 0.523, 0.0176, 0.9514], ["Nb", 0.7904, 0.1079, 0.5871], ["O", 0.2566, 0.3564, 0.9047], ["O", 0.0521, 0.4621, 0.9058], ["Nb", 0.5159, 0.2711, 0.8251], ["O", 0.8086, 0.8229, 0.7734], ["Nb", 0.5578, 0.6932, 0.4589], ["O", 0.7479, 0.5048, 0.5006], ["O", 0.143, 0.0951, 0.6914], ["O", 0.7554, 0.1287, 0.5396], ["O", 0.934, 0.1276, 0.5931], ["O", 0.385, 0.578, 0.5129], ["O", 0.9783, 0.4852, 0.5083], ["O", 0.7819, 0.486, 0.7087], ["Nb", 0.9207, 0.9026, 0.5281], ["O", 0.6527, 0.8276, 0.4461], ["Y", 0.2149, 0.5859, 0.6045], ["Nb", 0.6799, 0.3982, 0.6907], ["O", 0.4663, 0.5039, 0.914], ["O", 0.8716, 0.2803, 0.5074], ["O", 0.4917, 0.3129, 0.9383], ["Nb", 0.1189, 0.0438, 0.9311], ["Nb", 0.7692, 0.1675, 0.4898], ["O", 0.6688, 0.0502, 0.4151], ["Nb", 0.2068, 0.2049, 0.6621], ["O", 0.7258, 0.2373, 0.6015], ["O", 0.7364, 0.7176, 0.8409], ["O", 0.8472, 0.8893, 0.4206], ["O", 0.1384, 0.2092, 0.6215], ["O", 0.6363, 0.6827, 0.9885], ["Nb", 0.9616, 0.5665, 0.9315], ["O", 0.2082, 0.8081, 0.4635], ["O", 0.4344, 0.2249, 0.7229], ["O", 0.0097, 0.8028, 0.503], ["Nb", 0.785, 0.7855, 0.5931], ["Nb", 0.7132, 0.7613, 0.955], ["O", 0.4366, 0.7633, 0.4454], ["O", 0.6654, 0.4586, 0.9514], ["O", 0.697, 0.2765, 0.9075], ["O", 0.9625, 0.9428, 0.7258], ["O", 0.4785, 0.125, 0.8407], ["O", 0.8977, 0.4829, 0.6363], ["Nb", 0.0075, 0.0161, 0.6882], ["O", 0.4555, 0.3475, 0.5797], ["O", 0.7241, 0.2454, 0.6924], ["O", 0.3855, 0.3068, 0.7952], ["O", 0.4913, 0.139, 0.5331], ["O", 0.3604, 0.3681, 0.986], ["O", 0.7732, 0.0768, 0.8781], ["Nb", 0.4137, 0.5047, 0.5543], ["O", 0.5206, 0.36, 0.8623], ["O", 0.3443, 0.1284, 0.6527], ["Nb", 0.8222, 0.2045, 0.9235], ["O", 0.8345, 0.0473, 0.9402], ["O", 0.0215, 0.9153, 0.6507], ["Y", 0.7984, 0.6285, 0.6686], ["Nb", 0.3356, 0.4874, 0.47], ["O", 0.5491, 0.2985, 0.6502], ["Nb", 0.2542, 0.4295, 0.6914], ["Nb", 0.3975, 0.2542, 0.5437], ["Nb", 0.748, 0.6383, 0.8868], ["O", 0.1756, 0.7552, 0.6107], ["O", 0.6228, 0.6791, 0.5054], ["O", 0.806, 0.636, 0.9404], ["O", 0.5758, 0.5088, 0.5571], ["Nb", 0.5955, 0.4052, 0.9133], ["O", 0.6853, 0.5061, 0.8802], ["O", 0.5806, 0.3287, 0.7808], ["O", 0.3677, 0.3973, 0.4292], ["O", 0.8506, 0.0839, 0.4593], ["O", 0.3152, 0.9359, 0.4136], ["O", 0.225, 0.5414, 0.6614], ["O", 0.401, 0.3659, 0.5101], ["Nb", 0.6205, 0.0734, 0.8564], ["O", 0.2325, 0.9609, 0.946], ["O", 0.142, 0.3264, 0.6916], ["O", 0.4904, 0.5455, 0.4558], ["O", 0.838, 0.8346, 0.9809], ["O", 0.8062, 0.8299, 0.9066], ["O", 0.91, 0.4747, 0.9661], ["O", 0.5682, 0.0874, 0.6794], ["O", 0.259, 0.5989, 0.45], ["Nb", 0.0832, 0.8703, 0.6062], ["Nb", 0.8629, 0.4172, 0.4856], ["O", 0.0331, 0.6762, 0.955], ["Nb", 0.6982, 0.602, 0.5407], ["O", 0.267, 0.5307, 0.9554], ["O", 0.1566, 0.1627, 0.9035], ["O", 0.8462, 0.2574, 0.9673], ["Nb", 0.7344, 0.9556, 0.4514], ["O", 0.9001, 0.6096, 0.8847], ["O", 0.1014, 0.0008, 0.4473], ["O", 0.6178, 0.1058, 0.9777], ["Y", 0.0929, 0.1465, 0.5638], ["O", 0.4409, 0.9013, 0.9791], ["O", 0.5182, 0.8827, 0.508], ["O", 0.7959, 0.9305, 0.5712], ["O", 0.2018, 0.4202, 0.4894], ["O", 0.7469, 0.9708, 0.7074], ["O", 0.9069, 0.7429, 0.698], ["O", 0.2564, 0.4555, 0.5622], ["O", 0.992, 0.0299, 0.5276], ["O", 0.0584, 0.095, 0.9716], ["O", 0.073, 0.3165, 0.5451], ["Y", 0.6321, 0.3851, 0.6008], ["Nb", 0.113, 0.7037, 0.4814], ["O", 0.334, 0.4453, 0.7341], ["O", 0.7172, 0.2763, 0.4583], ["O", 0.8397, 0.664, 0.553], ["Nb", 0.2516, 0.0125, 0.4531], ["Nb", 0.4684, 0.197, 0.6734], ["O", 0.6512, 0.9482, 0.8269], ["Nb", 0.7685, 0.8488, 0.8197], ["O", 0.3139, 0.0036, 0.4997], ["Nb", 0.1045, 0.3178, 0.9129], ["O", 0.9692, 0.8322, 0.5753], ["O", 0.0564, 0.5244, 0.5793], ["O", 0.6335, 0.6372, 0.4177], ["O", 0.56, 0.035, 0.9018], ["Nb", 0.9067, 0.5409, 0.5932], ["O", 0.7006, 0.7349, 0.71], ["O", 0.7419, 0.7962, 0.6382], ["Nb", 0.4757, 0.0142, 0.4986], ["O", 0.5542, 0.4218, 0.7185], ["O", 0.098, 0.313, 0.9595]]}, "definitions": "The barrier for holes is the channel's valence edge less the insulator's, and that for electrons is the insulator's conduction edge less the channel's. By our own rule, the glass's valence edge passes over one filled level for every 20 anions, which in oxides usually puts it 0.2 to 0.7 eV under the highest, and with nitrogen can put it further. Its conduction edge passes over up to as many empty levels that are spread over fewer than ten atoms.", "run_times": ["r²SCAN and HSE06 on the channel's crystal in our DFT code (8 atoms): 52 s on 16 vCPUs (AMD EPYC).", "melt, quench and vibrations of the glass with PET-MAD, 6 runs (102 atoms): 856 to 2,174 s each on 4 vCPUs (AMD EPYC, Intel Xeon).", "r²SCAN relaxation of the glass in our DFT code, 6 runs (102 atoms): 284 to 1,594 s each on 16 vCPUs (Intel Xeon).", "levels of the glass in our DFT code, once with HSE06 and twice with dielectric-dependent PBE0, 6 runs (102 atoms): 407 to 1,125 s each on 16 vCPUs (AMD EPYC, Intel Xeon).", "melt and quench of the insulator on the channel with PET-MAD, 10 runs (243 atoms): 661 to 1,520 s each on 16 vCPUs (AMD EPYC, Intel Xeon).", "r²SCAN relaxation of the stack in our DFT code, 10 runs (243 atoms): 390 to 899 s each on 16 vCPUs (AMD EPYC, Intel Xeon)."]}